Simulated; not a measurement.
{"formula": "AgAsOSe", "space_group": "P2_1", "property": "elastic stiffness", "method": {"name": "r²SCAN, from the stresses under strains of about 1% with the atoms relaxed, at 0 K", "program": "dft", "known_error": "In our tests of r²SCAN on semiconductors and insulators without moments, the bulk modulus was typically 6% from the measured one (167 crystals), and the shear modulus 4%, mostly too high (57)."}, "notes": ["The constants are the independent ones, in Voigt's notation, with x along a and y in the plane of a and b.", "The first three moduli are a polycrystal's, as Hill's means of Reuss's and Voigt's bounds, and they give the sound speeds and the Debye temperature. The hydrostatic bulk modulus is a single crystal's, in the limit of zero pressure. The minimum conductivity is Cahill's estimate of what vibrations alone would carry in the same solid fully disordered, at high temperature, and isn't the crystal's.", "An elastically stable crystal can still have unstable vibrations.", "The remaining notes are on the crystal's structure and ground state.", "r²SCAN puts Cu's and Ag's filled d levels too high, so such a compound's gap is typically 0.6 to 1.1 eV too narrow, and can close."], "caution": "The crystal's structure or ground state is in some doubt; see the notes after the results.", "values": {"bulk_modulus_GPa": 23.4, "shear_modulus_GPa": 8.8, "young_modulus_GPa": 23.4, "poisson_ratio": 0.33, "elastically_stable": true, "elastic_constants_GPa": {"C11": 48.5, "C12": 25.7, "C13": 22.0, "C22": 45.0, "C23": 12.4, "C33": 27.1, "C44": 8.7, "C55": 12.0, "C66": 8.5, "C15": 3.2, "C25": 4.8, "C35": 5.5, "C46": 4.3}, "density_g_per_cm3": 5.46, "hydrostatic_bulk_modulus_GPa": 20.1, "bulk_modulus_bounds_GPa": [20.1, 26.8], "shear_modulus_bounds_GPa": [7.7, 9.9], "universal_anisotropy_index": 1.7, "bulk_over_shear_modulus": 2.66, "young_moduli_along_x_y_z_GPa": [24.0, 30.6, 15.7], "linear_compressibilities_along_x_y_z_per_TPa": [-3.12, 16.3, 36.5], "longitudinal_sound_speed_km_per_s": 2.54, "transverse_sound_speed_km_per_s": 1.27, "mean_sound_speed_km_per_s": 1.42, "debye_temperature_K": 153, "minimum_lattice_thermal_conductivity_W_per_m_K": 0.37}, "structure": {"cell": {"a": 7.01, "b": 4.649, "c": 10.402, "beta": 85.66}, "sites": [["Ag", "2a", 0.0562, 0, 0.1519], ["Ag", "2a", 0.3672, 0.7095, 0.9792], ["As", "2a", 0.1462, 0.3317, 0.4536], ["As", "2a", 0.3756, 0.0815, 0.6857], ["O", "2a", 0.0808, 0.9606, 0.4734], ["O", "2a", 0.2772, 0.3701, 0.5947], ["Se", "2a", 0.1096, 0.9991, 0.8473], ["Se", "2a", 0.4339, 0.9205, 0.1997]], "relaxed_in": "r²SCAN", "starting_structure": "a calculated one from the Open Quantum Materials Database"}, "ground_state": {"method": "r²SCAN", "program": "dft", "energy_above_hull_meV_per_atom": 60, "magnetic_order": "none"}, "notes_on_the_results": {"notes": ["The remaining notes are on the crystal's structure and ground state.", "The crystal's relaxation moved far from the starting structure."]}, "run_times": {"this_property": ["r²SCAN relaxation in a fixed cell for the elastic constants, 9 runs (16 atoms, 60 k-points): from 22 s (8 steps) to 3.2 min (10 steps) on 16 vCPUs, summing to 11 min."]}}